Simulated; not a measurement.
{"formula": "KPtIO6", "space_group": "P312", "property": "band gap", "method": {"name": "HSE06, without phonons or spin–orbit coupling, but for the values that name the coupling", "program": "our DFT code", "known_error": "We have no test on such crystals, and in our tests on nine compounds of Pd, Pt or Ir without moments, none an oxide, fluoride or chloride, HSE06 missed the measured gap by 0.3 eV on average, either way."}, "notes": ["If this gap lies between the filled and the empty d levels of Pt, excitations within that shell can absorb light far below it.", "HSE06's band edges were sought on its k-mesh, at points where the ground state's bands lie at or near their edges, and where its own levels pointed to a narrower gap. So a place that symmetry doesn't fix is usually taken from those bands, and is only rough.", "The change that spin–orbit coupling makes to the gap is from HSE06 made self-consistent with it.", "Coordinates of k are in the reciprocal axes of the conventional cell."], "structure": {"cell": {"a": 5.184, "c": 6.02}, "sites": [["K", "1a", 0, 0, 0], ["Pt", "1d", "1/3", "2/3", 0.5], ["I", "1f", "2/3", "1/3", 0.5], ["O", "6l", 0.3753, 0.0146, 0.6772]], "relaxed_in": "r²SCAN", "starting_structure": "a calculated one, made by putting other elements into a structure from the Materials Project or the Crystallography Open Database and relaxing it with the learned potential PET-OMat"}, "values": {"band_gap_eV": 3.91, "gap_type": "indirect, but nearly direct", "valence_top_at": "near k = (0.25, 0.25, 0.01)", "conduction_bottom_at": "near k = (0.67, −0.33, 0.19)", "least_direct_gap_eV": 3.93, "least_direct_gap_at": "K", "band_gap_with_spin_orbit_eV": 3.69, "gap_type_with_spin_orbit": "direct, or nearly so", "least_direct_gap_with_spin_orbit_eV": 3.69}, "ground_state": {"method": "r²SCAN", "program": "our DFT code", "energy_above_hull_meV_per_atom": 0, "band_gap_eV": 2.6, "band_gap_with_spin_orbit_eV": 2.42, "magnetic_order": "none"}, "repeats": [{"of": "relaxation and ground state", "report": ["VASP relaxed KPtIO₆ again in r²SCAN, from our DFT code's structure but with its own starting spins, with VASP's own PAW files and energies of the elements. Our DFT code's values are in brackets.", "It has space group P312, with a = 5.177 Å (5.184 Å), c = 6.007 Å (6.020 Å), and no atom shifted by more than 0.007 Å within the cell.", "Formation energy: −0.811 eV per atom (−0.780).", "Volume: 15.50 Å³ per atom (15.56).", "Gap in HSE06: 3.91 eV (3.91).", "Gap in r²SCAN: 2.62 eV (2.60).", "For the gap, VASP ran HSE06 on a coarse k-mesh. Its gap is corrected by the change in our DFT code's from that mesh to the ground state's, which is under 0.01 eV."], "run_times": {"this_calculation": ["The learned potential PET-OMat, finite-difference Hessian to precondition DFT's relaxation (9 atoms): 10 s on 4 vCPUs (AMD EPYC).", "Our DFT code, HSE06 single point with band energies (9 atoms, 3×3×3 k-mesh, bands at 3 k-points): 27 s on 16 vCPUs (Intel Xeon)."]}}], "notes_on_the_results": {"notes": ["At their nearest, the two edges' k-points lie 0.28 Å⁻¹ apart."]}, "run_times": {"this_property": ["Our DFT code, HSE06 single point with band energies, 2 runs (9 atoms): 24 s (48 k-points, bands at 4 k-points) and 33 s (81 k-points, bands at 6 k-points) on 16 vCPUs (Intel Xeon).", "Our DFT code, HSE06+SOC single point with band energies (9 atoms, 48 k-points, bands at 4 k-points): 3.9 min on 16 vCPUs (Intel Xeon).", "Together these used 78 vCPU-minutes."]}}